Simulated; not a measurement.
{"formula": "Sr3Fe2O4Cl2", "space_group": "I4/mmm", "property": "orbital make-up of the electronic states", "method": {"name": "r²SCAN+U (U = 2.5 eV on Fe), with Löwdin's projections of the states", "program": "our DFT code", "known_error": "In our tests on eleven compounds of Cr to Ni, VASP's U, which acts on other orbitals than our DFT code's, gave the d states 1 to 9 points more of the valence edge, in one made the lowest empty state another band's, and moved the d states' centre up by up to 0.4 eV and the anion's p down by up to 0.6 in the five where those were compared, while another choice of orbitals often changes a share by 10 to 60% of itself."}, "notes": ["Our DFT code projects the states on free atoms' orbitals, made orthogonal by Löwdin's method, and our own script averages over energy, so counts and shares are approximate.", "A shell's centre is the mean energy of the middle 80% of its filled states, over all its element's atoms, and its marks are the means around their 10% and 90% points. Its count includes its share of the bonds, so a formally empty shell has one too.", "What a shell has below the lowest energy that is counted, as in the 2s bands of N, O and F, is left out, so its count can be short.", "Energies are from the valence-band top, and states are counted down to −12 eV. A shell may have gaps between its marks, so its centre is a mean and needn't be a level. Weight in a distant band can pull a mark far out, and the centre too.", "The U lowers the filled states of the shell that it acts on and raises the empty ones, so these figures depend on its size.", "The shares of the highest filled and the lowest empty state are means over any states that are degenerate with them. Those within 0.3 eV can differ, since a flatter band nearby can outweigh that state.", "The rest of the states lies in shells that aren't named, such as most elements' outer s, or in no orbital, as between the atoms. Most metals' empty p shells aren't projected on, so their neighbours' counts and shares take in part of that weight.", "The empty d shell of Sr is projected on for the shares, and not for the counts.", "The d shell of Sr is wide enough to take in part of the neighbours' states, so its weight in the filled states can be too high.", "The remaining notes are on the crystal's structure and ground state.", "In our tests on oxides, the gap in r²SCAN with a U missed measured ones by 0.5 eV on average, and was about as often too wide as too narrow.", "r²SCAN+U can choose the wrong magnetic order, or give one to a crystal that really has none."], "caution": "The crystal's structure or ground state is in some doubt; see the notes after the results.", "values": {"filled_shells": {"Fe 3d": {"electrons_per_atom": 6.1, "centre_eV": -3.75, "lower_mark_eV": -5.7, "upper_mark_eV": -0.4}, "O 2p": {"electrons_per_atom": 5.3, "centre_eV": -2.92, "lower_mark_eV": -5.3, "upper_mark_eV": -1.4}, "Cl 3p": {"electrons_per_atom": 5.7, "centre_eV": -3.82, "lower_mark_eV": -4.8, "upper_mark_eV": -2.7}}, "shares_within_0.3_eV_of_the_valence_band_top_percent": {"Fe 3d": 58, "O 2p": 24, "Cl 3p": 5, "Sr 4d": 3, "the rest": 10}, "shares_within_0.3_eV_of_the_conduction_band_bottom_percent": {"Sr 4d": 43, "Fe 3d": 32, "O 2p": 6, "Cl 3p": 2, "the rest": 16}, "shares_of_the_highest_filled_state_percent": {"O 2p": 66, "Fe 3d": 30, "the rest": 4}, "shares_of_the_lowest_empty_state_percent": {"Sr 4d": 64, "Fe 3d": 12, "O 2p": 7, "Cl 3p": 4, "the rest": 13}}, "structure": {"cell": {"a": 4.023, "c": 22.652}, "sites": [["Sr", "2a", 0, 0, 0], ["Sr", "4e", 0, 0, 0.1516], ["Fe", "4e", 0, 0, 0.4265], ["O", "8g", 0, 0.5, 0.0774], ["Cl", "4e", 0, 0, 0.2955]], "relaxed_in": "r²SCAN+U (U = 2.5 eV on Fe)", "starting_structure": "a calculated one from the Materials Project"}, "ground_state": {"method": "r²SCAN+U", "program": "our DFT code", "energy_above_hull_meV_per_atom": 41, "magnetic_order": "antiferromagnetic"}, "notes_on_the_results": {"notes": ["The remaining notes are on the crystal's structure and ground state.", "The lowest calculated mixture of competing phases rests on the fitted energy of Fe, with which that metal's compounds are usually off by 0.1 eV for each of its atoms, and seldom by over 0.3. Alloys and other metal-rich compounds of Fe are left out in r²SCAN+U, and one of them might lower the mixture.", "The electrons with a U may settle in several states, and this is the lowest that a search found in this cell."]}, "run_times": {"this_property": ["Our DFT code, r²SCAN+U single point with density of states, 2 runs (22 atoms, 5×5×5 k-mesh, 10×10×10 k-mesh for the density of states, spin-polarised): 2.0 to 2.5 min each on 16 vCPUs (AMD EPYC).", "Of these, the runs added for the analysis of the shells (methods run: r²SCAN+U) used 39 vCPU-minutes.", "Of these, the runs added for the analysis of the band edges (methods run: r²SCAN+U) used 32 vCPU-minutes.", "A calculation may also rest on runs that weren't added for it."]}}